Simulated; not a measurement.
{"formula": "Sr2PdAl7", "space_group": "P-4m2", "property": "orbital make-up of the electronic states", "method": {"name": "r²SCAN, with Löwdin's projections of the states", "program": "our DFT code", "known_error": "In our tests on 61 crystals, our DFT code and VASP agreed within 0.05 eV on a centre and 1 point on a share nine times in ten, but another choice of orbitals often changes a share by 10 to 60% of itself, and typically moves a centre by 0.1 eV, or by 0.3 for an early metal's d and 0.7 for a metal's p."}, "notes": ["Our DFT code projects the states on free atoms' orbitals, made orthogonal by Löwdin's method, and our own script averages over energy, so counts and shares are approximate.", "A shell's centre is the mean energy of the middle 80% of its filled states, over all its element's atoms, and its marks are the means around their 10% and 90% points. Its count includes its share of the bonds, so a formally empty shell has one too.", "Energies are from the Fermi level, and states are counted down to −12 eV, or −17 for Al 3p. A shell may have gaps between its marks, so its centre is a mean and needn't be a level. Weight in a distant band can pull a mark far out, and the centre too.", "Densities of states are of both spins, and are converged to about 5%, except beside narrow peaks and in dips. Those at the Fermi level are averaged over about 0.1 eV, so beside a steep edge they take in its tail.", "The rest of the states lies in shells that aren't named, such as most elements' outer s, or in no orbital, as between the atoms. Most metals' empty p shells aren't projected on, so their neighbours' counts and shares take in part of that weight.", "The empty d shell of Sr is projected on for the shares, and not for the counts.", "The d shell of Sr is wide enough to take in part of the neighbours' states, so its weight at the Fermi level can be too high."], "structure": {"cell": {"a": 4.358, "c": 11.308}, "sites": [["Sr", "2g", 0, 0.5, 0.2448], ["Pd", "1a", 0, 0, 0], ["Al", "1b", 0.5, 0.5, 0], ["Al", "1c", 0.5, 0.5, 0.5], ["Al", "1d", 0, 0, 0.5], ["Al", "2g", 0, 0.5, 0.64], ["Al", "2g", 0, 0.5, 0.8762]], "relaxed_in": "r²SCAN", "starting_structure": "a calculated one from the Alexandria database"}, "values": {"filled_shells": {"Pd 4d": {"electrons_per_atom": 9.4, "centre_eV": -3.27, "lower_mark_eV": -4.4, "upper_mark_eV": -1.9}, "Al 3p": {"electrons_per_atom": 2.4, "centre_eV": -2.82, "lower_mark_eV": -6.6, "upper_mark_eV": -0.6}}, "states_at_the_fermi_level_per_eV_per_atom": 0.35, "mean_states_per_eV_per_atom_in_ranges_from_the_fermi_level": {"−1.5 to 0 eV": 0.43, "−0.3 to 0 eV": 0.35, "0 to 0.3 eV": 0.31, "0 to 1.5 eV": 0.32}, "shares_at_the_fermi_level_percent": {"Al 3p": 57, "Sr 4d": 23, "Pd 4d": 6, "the rest": 15}, "states_at_the_fermi_level_per_eV_per_atom_of_its_element": {"Sr 4d": 0.39, "Pd 4d": 0.2, "Al 3p": 0.28}}, "ground_state": {"method": "r²SCAN", "program": "our DFT code", "energy_above_hull_meV_per_atom": 45, "magnetic_order": "none"}, "notes_on_the_results": {"notes": ["Within 1.5 eV of the Fermi level the density of states, per eV and atom and averaged over about 0.1 eV, is highest (0.57) at +1.45 eV. Within 1.5 eV of the Fermi level it is lowest (0.23) at +0.30 eV."]}, "run_times": {"this_property": ["Our DFT code, r²SCAN single point with density of states, 2 runs (10 atoms, 256 k-points, 1,350-point k-mesh for the density of states): 31 to 32 s each on 16 vCPUs (Intel Xeon).", "Of these, the runs added for the analysis of the shells (methods run: r²SCAN) used 8.5 vCPU-minutes.", "Of these, the runs added for the analysis of the Fermi level (methods run: r²SCAN) used 8.3 vCPU-minutes.", "A calculation may also rest on runs that weren't added for it."]}}